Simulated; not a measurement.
{"formula": "Ba4SrCa4", "space_group": "I4/mmm", "property": "surface energy and work function", "of": {"face": "(1 1 0)", "termination": "Ba2Ca, with SrCa2 at 2.90 Å beneath it as cut"}, "method": {"name": "r²SCAN on a slab", "program": "dft", "known_error": "In our r²SCAN tests on four faces of Fe and Ni, work functions were 0.25 to 1.0 eV too low, and Fe's mean surface energy matched measurement; other magnets' are untested."}, "notes": ["The slab was started in the crystal's magnetic order, and no other was tried at the face.", "The surface stress is rough: in our test on one face of a metal, it went from 0.8 to 1.9 N/m with the mesh and the thickness.", "The cut breaks 10.8 Ba–Ba (4.41 to 4.46 Å) and 7.2 Ba–Ca (4.30 Å) bonds per nm², for the two new faces together.", "The slab is bare and stoichiometric. A learned potential (PET-OMat) chose its cut and starting positions, from which r²SCAN relaxed it. A reconstruction may have been missed, and no other thickness was tried."], "caution": "Some of these results are doubtful; see the notes after them.", "values": {"surface_energy_J_per_m2": 0.31, "work_function_eV": 2.36, "tensile_surface_stress_averaged_over_directions_N_per_m": 0.3, "outer_atoms_move_out_from_slab_middle_A": {"Ba": 0.08, "Ca": -0.45}}, "structure": {"cell": {"a": 12.674, "c": 6.176}, "sites": [["Ba", "8i", 0.3244, 0, 0], ["Sr", "2a", 0, 0, 0], ["Ca", "8h", 0.339, 0.339, 0]], "relaxed_in": "r²SCAN", "starting_structure": "a calculated one from the Alexandria database", "slab": {"atoms": 36, "thickness_A": 17.9, "surface_cell": {"a": 9.49, "b": 12.35, "gamma": 109.2}}}, "ground_state": {"method": "r²SCAN", "program": "dft", "energy_above_hull_meV_per_atom": 45, "magnetic_order": "antiferromagnetic"}, "notes_on_the_results": {"notes": ["The atoms of so soft a crystal can stay where the learned potential left them, with forces under the limit, so the outer atoms' moves are unsure.", "The remaining notes are on the crystal's structure and ground state.", "Only some starts reach its moments, and DFT often gives such a metal moments that the real one lacks, so this one's may not be real.", "In its magnetic order, a distortion strains the crystal by up to 0.3% and shifts atoms by up to 0.01 Å, which is averaged out in the structure that is given."]}, "run_times": {"this_property": ["The learned potential PET-OMat, first guess at the structure, which DFT may not use (18 atoms): 8 s on 4 vCPUs (AMD EPYC).", "The learned potential PET-OMat, screening and relaxations of candidate slabs, 4 runs (at most 96 atoms): from 27 s (1 face) to 4.1 min (13 faces) on 16 vCPUs, summing to 6.0 min.", "r²SCAN relaxation in a fixed cell, 5 runs (spin-polarised, cell with vacuum): from 2.5 min (36 atoms, 12 k-points, 4 steps) to 15 min (36 atoms, 9 k-points, 7 steps) on 16 vCPUs, summing to 40 min.", "r²SCAN single point, 9 runs (spin-polarised): from 2.0 min (18 atoms, 6×6×6 k-mesh) to 14 min (36 atoms, 20 k-points, cell with vacuum) on 16 vCPUs, summing to 63 min.", "Together these used 29 vCPU-hours.", "These runs were for 5 cuts of its faces together."]}}